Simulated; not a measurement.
{"formula": "MgZn4Ge", "space_group": "F-43m", "property": "orbital make-up of the electronic states", "method": {"name": "r²SCAN, with Löwdin's projections of the states", "program": "our DFT code", "known_error": "In our tests on 61 crystals, our DFT code and VASP agreed within 0.05 eV on a centre and 1 point on a share nine times in ten, but another choice of orbitals often changes a share by 10 to 60% of itself, and typically moves a centre by 0.1 eV, or by 0.3 for an early metal's d and 0.7 for a metal's p."}, "notes": ["Our DFT code projects the states on free atoms' orbitals, made orthogonal by Löwdin's method, and our own script averages over energy, so counts and shares are approximate.", "A shell's centre is the mean energy of the middle 80% of its filled states, over all its element's atoms, and its marks are the means around their 10% and 90% points. Its count includes its share of the bonds, so a formally empty shell has one too.", "In our tests against measurement (in arXiv:1505.05245 and arXiv:2007.11150), r²SCAN put the d states of Zn and Cd 1.6 to 3.2 eV too high.", "Energies are from the Fermi level, and states are counted down to −17 eV. A shell may have gaps between its marks, so its centre is a mean and needn't be a level. Weight in a distant band can pull a mark far out, and the centre too.", "Densities of states are of both spins, and are converged to about 5%, except beside narrow peaks and in dips. Those at the Fermi level are averaged over about 0.1 eV, so beside a steep edge they take in its tail."], "caution": "Some of these results are doubtful; see the notes after them.", "values": {"filled_shells": {"Zn 3d": {"electrons_per_atom": 10.0, "centre_eV": -8.03, "lower_mark_eV": -8.7, "upper_mark_eV": -7.5}, "Ge 4s": {"electrons_per_atom": 1.9, "centre_eV": -8.3, "lower_mark_eV": -10.6, "upper_mark_eV": -3.0}, "Ge 4p": {"electrons_per_atom": 3.6, "centre_eV": -3.71, "lower_mark_eV": -7.6, "upper_mark_eV": -1.0}}, "states_at_the_fermi_level_per_eV_per_atom": 0.42, "mean_states_per_eV_per_atom_in_ranges_from_the_fermi_level": {"−1.5 to 0 eV": 0.28, "−0.3 to 0 eV": 0.35, "0 to 0.3 eV": 0.31, "0 to 1.5 eV": 0.33}, "shares_at_the_fermi_level_percent": {"Ge 4p": 21, "Zn 3d": 2, "Ge 4s": 2, "the rest": 75}, "states_at_the_fermi_level_per_eV_per_atom_of_its_element": {"Zn 3d": 0.013, "Ge 4s": 0.043, "Ge 4p": 0.52}}, "structure": {"cell": {"a": 7.313}, "sites": [["Mg", "4a", 0, 0, 0], ["Zn", "16e", 0.6254, 0.6254, 0.6254], ["Ge", "4c", 0.25, 0.25, 0.25]], "relaxed_in": "r²SCAN", "starting_structure": "a calculated one from the Alexandria database"}, "ground_state": {"method": "r²SCAN", "program": "our DFT code", "energy_above_hull_meV_per_atom": 161, "magnetic_order": "none"}, "notes_on_the_results": {"notes": ["Within 1.5 eV of the Fermi level the density of states, per eV and atom and averaged over about 0.1 eV, is highest (0.42) at the Fermi level. Within 1.5 eV of the Fermi level it is lowest (0.21) at −1.30 eV.", "The rest of the states lies in shells that aren't named, such as most elements' outer s, or in no orbital, as between the atoms. At the Fermi level it is so large that the named shells are a poor description. Most metals' empty p shells aren't projected on, so their neighbours' counts and shares take in part of that weight."]}, "run_times": {"this_property": ["Our DFT code, r²SCAN single point with density of states (6 atoms, 9×9×9 k-mesh, 16×16×16 k-mesh for the density of states): 38 s on 4 vCPUs (Intel Xeon)."]}}